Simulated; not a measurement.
{"formula": "ZnBeSi2N4", "space_group": "I-4", "property": "Seebeck coefficient against doping and temperature", "of": {"carriers": "holes"}, "method": {"name": "Boltzmann equation at a constant relaxation time, on HSE06's bands with spin–orbit coupling, as our own script fitted them to its levels and r²SCAN's", "program": "The DFT code and BoltzTraP2 26.3.1", "known_error": "In our only tests with gaps over 1 eV in r²SCAN, on three oxides and TiCoSb, whose gaps reach 2.2 eV, it fell short of all 14 measured coefficients, typically by a third."}, "notes": ["BoltzTraP2 interpolated the bands from 410 k-points that symmetry leaves distinct, and misses further points near the edges by about 1 meV.", "Each mass is that of one parabolic band with as many holes and the same conductivity or Seebeck coefficient.", "The values without an axis are for grains of all orientations side by side.", "While one sign of carrier conducts, the coefficient depends on how the relaxation time changes with energy, and not on its length. The second set of values has scattering in proportion to the density of states, which in doped crystals missed measurements by more, nearly always falling short, and sometimes had the wrong sign.", "Doping only moves the Fermi level in the static crystal's bands, which is crude at 10²¹ per cm³. Phonon drag and polarons are left out, and whether the crystal can be so doped or so heated isn't calculated.", "The remaining notes are on the crystal's structure and ground state.", "The gap in r²SCAN is typically 20 to 30% too narrow, by our tests."], "caution": "Some of these results are doubtful; see the notes after them.", "structure": {"cell": {"a": 4.24, "c": 8.256}, "sites": [["Zn", "2a", 0, 0, 0], ["Be", "2c", 0, 0.5, 0.25], ["Si", "2b", 0, 0, 0.5], ["Si", "2d", 0, 0.5, 0.75], ["N", "8g", 0.219, 0.2311, 0.6336]], "relaxed_in": "r²SCAN", "starting_structure": "a calculated one from the Open Quantum Materials Database"}, "values": {"net_doping_per_cm3": [1e+18, 1e+19, 1e+20, 1e+21], "seebeck_coefficient_microvolt_per_K": {"300 K": [708, 510, 317, 160], "600 K": [838, 640, 443, 256], "900 K": [893, 694, 496, 301]}, "seebeck_coefficient_with_scattering_by_density_of_states_microvolt_per_K": {"300 K": [621, 424, 230, 75], "600 K": [745, 547, 351, 171], "900 K": [829, 631, 434, 247]}, "seebeck_coefficient_by_axis_microvolt_per_K": {"a": {"300 K": [705, 507, 314, 155], "600 K": [830, 632, 435, 247], "900 K": [885, 686, 488, 293]}, "c": {"300 K": [770, 573, 383, 236], "600 K": [920, 722, 524, 328], "900 K": [947, 749, 550, 351]}}, "conductivity_over_relaxation_time_1e18_per_ohm_m_s": {"300 K": [0.013, 0.13, 1.2, 11], "600 K": [0.0099, 0.099, 0.98, 9.4], "900 K": [0.0086, 0.086, 0.86, 8.4]}, "conductivity_over_relaxation_time_by_axis_1e18_per_ohm_m_s": {"a": {"300 K": [0.018, 0.18, 1.8, 15], "600 K": [0.013, 0.13, 1.3, 13], "900 K": [0.011, 0.11, 1.1, 11]}, "c": {"300 K": [0.0018, 0.018, 0.18, 2.0], "600 K": [0.0028, 0.028, 0.28, 3.0], "900 K": [0.0033, 0.033, 0.33, 3.4]}}, "fermi_level_below_the_valence_band_top_eV": {"300 K": [-0.15, -0.09, -0.03, 0.05], "600 K": [-0.36, -0.25, -0.13, 0.0], "900 K": [-0.61, -0.43, -0.25, -0.07]}, "conductivity_mass_in_electron_masses": {"300 K": [2.2, 2.2, 2.3, 2.6], "600 K": [2.9, 2.9, 2.9, 3.0], "900 K": [3.3, 3.3, 3.3, 3.4]}, "seebeck_mass_in_electron_masses": {"300 K": [5.3, 5.3, 5.4, 6.7], "600 K": [7.2, 7.2, 7.3, 7.7], "900 K": [7.3, 7.3, 7.3, 7.4]}, "highest_power_factor_over_relaxation_time_1e10_W_per_m_K2_s": {"300 K": 27, "600 K": 61, "900 K": 76}, "doping_at_that_power_factor_per_cm3": {"300 K": 1e+21, "600 K": 1e+21, "900 K": 1e+21}, "seebeck_coefficient_at_that_power_factor_microvolt_per_K": {"300 K": 160, "600 K": 256, "900 K": 301}, "gap_of_these_bands_eV": 4.79}, "ground_state": {"method": "r²SCAN", "program": "dft", "energy_above_hull_meV_per_atom": 51, "magnetic_order": "none"}, "notes_on_the_results": {"notes": ["The bands are r²SCAN's, corrected by a fit to HSE06's own levels at 62 k-points. Near the edges the fit misses a point that is left out of it by about 2 meV, on average.", "The bands have a gap of 4.79 eV, against a gap of 4.04 eV in r²SCAN with spin–orbit coupling.", "Within 0.3 eV of their top, the valence bands have maxima at the zone-boundary point k = (0.5, 0.5, 0) (2 valleys), at a point near k = (0.35, 0, 1) (4 valleys, 0.12 eV lower), at Γ (one valley, 0.18 eV lower), at the zone-boundary point k = (0.5, 0.5, 0) (2 valleys, 0.21 eV lower) and further off at other points. Here k is in the reciprocal axes of the conventional cell. Valleys with a barrier of under 15 meV between them count as one.", "The highest power factor is sought among the dopings of 10¹⁷ to 10²¹ per cm³ that give the coefficient the carriers' own sign, and leave the Fermi level within 0.5 eV of the gap. At 300, 600 and 900 K it is still rising at one of those limits."]}, "run_times": {"this_property": ["r²SCAN+SOC single point with band energies, 4 runs (8 atoms, 128 k-points): from 8 s (bands at 38 k-points) to 14 s (bands at 151 k-points) on 16 vCPUs (AMD EPYC), summing to 46 s.", "r²SCAN+SOC single point with band energies, 3 runs (8 atoms, 128 k-points): from 10 s (bands at 8 k-points) to 12 s (bands at 14 k-points) on 4 vCPUs (AMD EPYC), summing to 33 s.", "Gaussian-process model of a hybrid's correction to the bands, 3 runs: 2 to 3 s each on 4 vCPUs (AMD EPYC), summing to 7 s.", "HSE06+SOC single point with band energies, 2 runs (8 atoms, 75 k-points, light settings): 35 s (bands at 20 k-points) and 38 s (bands at 28 k-points) on 16 vCPUs (AMD EPYC).", "BoltzTraP2, band interpolation and Boltzmann transport (8 atoms, 10 bands, 410 irreducible k-points): 15 s on 4 vCPUs (AMD EPYC).", "BoltzTraP2, band interpolation and search for valleys (8 atoms, 10 bands, 410 irreducible k-points): 9 s on 4 vCPUs (AMD EPYC).", "Together these used 36 vCPU-minutes."]}}